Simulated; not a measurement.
{"step": "Mo((CH3)3CN)2* → Mo((CH3)3CN)* + (CH3)3CN*", "face": "tetragonal MoSi₂(110)", "about": "Part of a network of reactions for the thermal atomic layer deposition of MoSi2 on itself. The slab was cut from the crystal at rev-vdW-DF2's lattice (a = 3.215, c = 7.867 Å), and is 6.8 Å thick, with its lowest 50% of atoms held and Mo and Si outermost. In rev-vdW-DF2 its surface energy is 8% above that of the lowest face that was tried, (112), at chemical potentials midway between those of the film's equilibria with its two neighbouring solids. In rev-vdW-DF2's tests of this slab with Cl, CO and an adatom, a finer k-mesh than the energies' moved an energy of adsorption by up to 0.005 eV (0.2%), a wider cell (where the site was the same) by 0.007 eV (0.3%), and more held layers by 0.04 eV (2.1%), where the percentages are of those energies' mean size. The film is taken to be this form of the crystal, though it may grow in another, or be amorphous.", "method": "Plane-wave PAW DFT in our DFT code. rev-vdW-DF2 made the structures and vibrations, from starts that learned potentials proposed, and r²SCAN+rVV10, optB88-vdW and RPBE are single points on those structures. optB88-vdW is close kin to rev-vdW-DF2, so their agreement shows little, and RPBE has no dispersion, so it binds large fragments too weakly. A star marks what is adsorbed. Each fragment is alone in its cell on a clean face, where a film that grows is crowded and rough. Energies are electronic, with no zero-point energy unless they say so. The slab is Mo36Si72, with its lowest 54 atoms held, in a cell of 1.61 nm² by 25 Å, with a dipole correction. Its k-mesh is 2×2 shifted for structures and 3×3 shifted for energies, which are extrapolated from a Gaussian smearing of 0.2 eV. Each energy had a search for lower electronic states. rev-vdW-DF2's also tested for a magnet, and the other methods have spin only where it found one. Wavenumbers are with the slab held still, so by the reduced mass the stretch of a bond to one of its atoms is too low, by up to about half where that atom is much the lighter. Reactants and products are each at their lowest found, and apart, from runs that aren't among those timed here. Atoms count as bonded within 1.22 times the sum of their covalent radii plus 0.1 Å, and hollows of different stacking aren't told apart.", "search": "The learned potential PET-MAD began 18 scans and 40 guesses with the bonds half made, and refined the lowest, which it also tried at 24 other places. Another learned potential climbed from 32 copies of the lowest tops. DFT tried 3 of the lowest paths, and a lower one may exist. Moves between sites and conformers are taken to be faster than the step. One calculator jumped between all these structures, which is the likely cause of any warning on its trajectory's energy.", "known_errors": ["Against 15 barriers of small molecules on Ru, Rh, Ir and NiAl, derived from measurements (three are those of functionals that match molecular beams, one of them RPBE), the mean absolute error was 0.41 eV (46% of the mean size) in rev-vdW-DF2, 0.50 (55%) in r²SCAN+rVV10, 0.35 (39%) in optB88-vdW and 0.16 (18%) in RPBE. On average rev-vdW-DF2 put the 7 from the gas 0.56 eV (77%) too low, the 5 splittings on the surface 0.29 eV (31%) too low and the 3 recombinations 0.28 eV (22%) too high. In rev-vdW-DF2, 29 differences between them of over 0.2 eV (0.87 on average) were 58% off, and 86% had the right sign. So rev-vdW-DF2 missed our pass mark (0.2 eV and 25%, with differences under 50% off and 85% right in sign). RPBE met it. Trends between faces are barely tested. No measured case had a halogen, a precursor or a large ligand, or was on Mo or a silicide.", "In all 26 whole reactions that were checked against tabulated enthalpies (of metal halides, carbonyls and RuO₄), all four methods put the way from the gaseous precursor to the film too far uphill, by a mean 1.6 to 1.9 eV a molecule (47% to 57% of the mean size). Their spread doesn't show this error, and how it's shared among the steps is unknown.", "A random 162 steps were searched again on PET-MAD alone, about three times as hard and from another seed. In rev-vdW-DF2 its top was over 0.1 eV lower (about 14% of a typical barrier) in 24, and that much higher in 11. Only 10 of the lower ones were converged saddles that lead to the products, and those were at most 0.5 eV lower.", "As a test of the program alone, VASP made r²SCAN+rVV10 single points on the same structures for 1099 steps of smaller fragments without spin. Its barriers differed from our DFT code's by a mean 0.004 eV (0.6% of their mean size), and by at most 0.03."], "outcome": "The top is a saddle that was converged on DFT's forces, with a negative curvature along its mode. DFT relaxations from its two sides gave the structures before and after it. Those could stop at 0.05 eV/Å, so either may be a shelf and no true minimum.", "top_above_the_reactants_eV": {"rev-vdW-DF2": 1.35, "r²SCAN+rVV10": 1.41, "optB88-vdW": 1.39, "RPBE": 1.62, "range": "0.27 eV, 19% of their mean size (0.06 eV without RPBE)"}, "reaction_energy_eV": {"rev-vdW-DF2": 0.47, "r²SCAN+rVV10": 0.37, "optB88-vdW": 0.52, "RPBE": 0.62, "range": "0.25 eV, 51% of their mean size (0.15 eV without RPBE)", "signs": "agree"}, "rates": {"about": "By transition-state theory, at kT/h over the highest in free energy of the top and the two sides, with no tunnelling, diffusion or count of equivalent paths. Where two fragments meet, a constant is per site, and is to be multiplied by both coverages. The adsorbate's atoms vibrate harmonically on a rigid slab, with imaginary modes and those under 50 cm⁻¹ raised to that, which understates the entropy of what is loosely bound.", "°C": [200, 300, 400], "forward": {"rev-vdW-DF2_zero_point_change_to_the_top_eV": -0.06, "rev-vdW-DF2_prefactor_over_the_top_at_300_°C_per_s": "5.7e+12", "log10_rate_constant_per_s": {"rev-vdW-DF2": [-1.0, 1.4, 3.1], "r²SCAN+rVV10": [-1.6, 0.9, 2.7], "optB88-vdW": [-1.4, 1.1, 2.9], "RPBE": [-3.9, -0.9, 1.1], "range": [2.9, 2.3, 2.0], "range_without_RPBE": [0.6, 0.5, 0.4]}}, "backward": {"rev-vdW-DF2_zero_point_change_to_the_top_eV": -0.04, "rev-vdW-DF2_prefactor_over_the_top_at_300_°C_per_s": "1.9e+12", "log10_rate_constant_per_s": {"rev-vdW-DF2": [3.3, 4.9, 6.0], "r²SCAN+rVV10": [1.6, 3.5, 4.8], "optB88-vdW": [3.4, 5.0, 6.1], "RPBE": [2.0, 3.8, 5.1], "range": [1.8, 1.5, 1.3], "range_without_RPBE": [1.8, 1.5, 1.3]}}}, "in_rev-vdW-DF2": {"apart": {"Mo((CH3)3CN)2*": "Mo to 2 Mo and 2 Si; N to 1 Mo (×2)", "Mo((CH3)3CN)*": "Mo to 2 Mo and 2 Si; N to 1 Mo", "(CH3)3CN*": "N to 1 Mo and 2 Si"}, "along_the_path": {"before": {"eV_against_the_top_on_the_structures_mesh": -0.77, "parting_Mo1–N29_Å": 2.17, "bonded": "Mo to 2 Mo and 2 Si; N to 1 Mo; N to 1 Mo and 1 Si"}, "top": {"eV_against_the_top_on_the_structures_mesh": 0.0, "parting_Mo1–N29_Å": 2.89, "bonded": "Mo to 2 Mo and 2 Si; N to 1 Mo; N to 1 Mo and 1 Si"}, "after": {"eV_against_the_top_on_the_structures_mesh": -0.57, "parting_Mo1–N29_Å": 3.96, "bonded": "Mo to 2 Mo and 2 Si; N to 1 Mo; N to 1 Mo and 2 Si"}}, "at_the_top": {"bonds_to_the_slab_Å": {"Mo1–Si(s)": [2.33, 2.37], "Mo1–Mo(s)": [2.81, 2.93], "N15–Mo(s)": [2.02], "N29–Si(s)": [1.8], "N29–Mo(s)": [2.21]}, "own_bonds_Å": {"C2–C6": 1.54, "C6–C7": 1.53, "C6–C11": 1.53, "Mo1–N15": 1.93, "C6–N15": 1.47, "C16–C20": 1.54, "C20–C21": 1.54, "C20–C25": 1.53, "C20–N29": 1.48}, "bader_charge_e": -1.52, "bader_charges_e": {"Mo1": 0.45, "C2": -0.03, "C6": 0.36, "C7": 0.02, "C11": 0.02, "N15": -1.09, "C16": 0.02, "C20": 0.37, "C21": -0.0, "C25": 0.02, "N29": -1.52}, "work_function_eV": {"clean": 4.45, "with_it": 3.55}, "d_band_centre_of_the_bonded_atoms_when_clean_eV": -0.11, "largest_move_of_a_slab_atom_Å": 0.23, "wavenumbers_cm-1": "239i 36 52 58 69 79 103 120 144 177 198 207 230 232 246 251 260 275 278 283 323 342 361 383 387 429 468 483 484 588 649 761 763 873 889 891 894 912 924 935 954 984 994 999 1002 1137 1167 1177 1189 1195 1197 1302 1323 1337 1340 1361 1362 1391 1401 1412 1414 1418 1424 1427 1433 1435 1439 1447 1455 2713 2813 2891 2897 2929 2933 2955 2957 2964 2974 2998 2999 3001 3005 3007 3009 3010 3014", "structure_Å": "Mo1 0.00 0.00 1.77; C2 1.25 0.04 4.33; H3 1.50 0.24 5.39; H4 1.01 -1.03 4.24; H5 0.34 0.66 4.13; C6 2.40 0.44 3.39; C7 2.82 1.89 3.64; H8 1.96 2.57 3.51; H9 3.60 2.20 2.94; H10 3.20 2.00 4.67; C11 3.59 -0.51 3.58; H12 4.42 -0.22 2.92; H13 3.31 -1.54 3.34; H14 3.95 -0.46 4.62; N15 1.89 0.32 2.02; C16 -1.76 -2.46 3.50; H17 -1.99 -2.65 4.56; H18 -1.56 -3.42 3.00; H19 -0.83 -1.87 3.44; C20 -2.92 -1.72 2.80; C21 -4.16 -2.64 2.83; H22 -5.06 -2.11 2.51; H23 -3.98 -3.54 2.19; H24 -4.33 -3.04 3.85; C25 -3.25 -0.42 3.54; H26 -3.53 -0.62 4.58; H27 -4.07 0.11 3.04; H28 -2.37 0.26 3.53; N29 -2.50 -1.41 1.41; Si(s) 0.05 1.69 0.10; Si(s) 0.12 -1.36 -0.13; Mo(s) -2.11 0.18 -0.08; Mo(s) 2.38 0.20 0.07; Si(s) -2.15 -2.58 0.09"}}, "notes": ["Whatever has over nine atoms other than H is in a wider cell than the rest. Each energy is taken against its own cell's clean slab."], "run_times": ["a search for a fragment's poses with the learned potential PET-MAD (137 atoms): 891 s on 16 vCPUs (AMD EPYC).", "a search for a step's saddles with the learned potential PET-MAD (137 atoms): 2,859 s on 16 vCPUs (AMD EPYC).", "rev-vdW-DF2 search for a saddle and its ends in our DFT code, with the learned potential PET-MAD choosing the steps, 2 runs (137 atoms): 1,137 to 3,133 s each on 16 vCPUs (AMD EPYC).", "rev-vdW-DF2 relaxation of a slab in our DFT code (108 atoms): 53 s on 16 vCPUs (Intel Xeon).", "rev-vdW-DF2 single point on a slab in our DFT code, with a search for lower electronic states, 3 runs (108 to 137 atoms): 39 to 999 s each on 16 vCPUs (AMD EPYC, Intel Xeon).", "r²SCAN+rVV10 single point on a slab in our DFT code, with a search for lower electronic states, 2 runs (108 to 137 atoms): 304 to 594 s each on 16 vCPUs (AMD EPYC, Intel Xeon).", "optB88-vdW single point on a slab in our DFT code, with a search for lower electronic states, 2 runs (108 to 137 atoms): 76 to 177 s each on 16 vCPUs (AMD EPYC, Intel Xeon).", "RPBE single point on a slab in our DFT code, with a search for lower electronic states, 2 runs (108 to 137 atoms): 64 to 95 s each on 16 vCPUs (AMD EPYC, Intel Xeon).", "searches for saddles and their ends with a learned potential, and not DFT (137 atoms): 20 s on one shared H100.", "rev-vdW-DF2 force constants of an adsorbate by finite differences in our DFT code, 5 runs (137 atoms): 665 to 2,409 s each on 16 vCPUs (AMD EPYC, Intel Xeon)."]}